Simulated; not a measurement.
{"formula": "Sc3S4", "space_group": "C2/m", "property": "dilute substitutional solute", "of": {"solute": "Cu"}, "method": {"name": "r²SCAN supercell, relaxed in a fixed cell and corrected for its strain", "program": "dft", "known_error": "In pure non-magnetic metals, plain r²SCAN missed 22 measured heats of solution by 0.13 eV on average and up to 0.5, 32 changes of volume by 0.6 Å³ and up to 3.8, with transition metals' the worst, and 18 bindings with a vacancy by 0.07 eV and up to 0.2, and all three heats at saturation were 0.3 to 0.7 eV too high; no compound was checked."}, "notes": ["One atom of Cu took the place of one of Sc or S in a supercell of 56 atoms that repeats every 9.8 Å, and the atoms were relaxed in the fixed cell. Each of four unlike sites was calculated.", "An element's sites are numbered in the order in which the structure lists them."], "values": {"replaces": "Sc", "site": ["Sc", "4i", 0.245, 0, 0.742], "heat_of_solution_from_its_element_eV": 1.0, "chemical_potential_of_the_replaced_atom_for_that_heat_from_its_element_eV": -2.62, "heat_of_solution_at_saturation_eV": 1.0, "change_of_volume_Å3_per_solute_atom": 3.5}, "structure": {"cell": {"a": 12.216, "b": 3.68, "c": 6.402, "beta": 101.36}, "sites": [["Sc", "2a", 0, 0, 0], ["Sc", "4i", 0.245, 0, 0.742], ["S", "4i", 0.1302, 0, 0.3652], ["S", "4i", 0.3754, 0, 0.1214]], "relaxed_in": "r²SCAN", "starting_structure": "a guess, made by putting other elements into another crystal's structure, and relaxing or resizing it with learned potentials"}, "ground_state": {"method": "r²SCAN", "program": "dft", "energy_above_hull_meV_per_atom": 0, "magnetic_order": "none"}, "notes_on_the_results": {"notes": ["Its heat of solution on Sc2 is 1.00 eV, counted from fcc Cu (space group Fm-3m). That is for the growth of the host that favours the solute most, with a chemical potential, counted from the element at 0 K, of −2.62 eV for Sc, in equilibrium with solid Sc₂S₃ from the Materials Project. The heat would be 1.02 eV on Sc1, 2.72 eV on S2 and 2.73 eV on S1, in the growth that favours each. So those differences needn't be site preferences. The Cu prefers the site of Sc2 to that of S2 by 2.10 eV where the host is grown poorest in Sc, and the site of Sc2 to that of S2 by 1.23 eV where it is poorest in S. None of the compounds of Cu that were calculated would form first in that growth, so the heat at saturation is the same. The higher the heat at saturation, the less dissolves.", "With the Cu on Sc2, relaxing moves the nearest atoms: 6 S by 0.01 to 0.15 Å outwards. The Cu ends 1.01 Å off the site, and as nearest neighbours has 3 S at 2.23 to 2.29 Å. By the cell's stress and the host's bulk modulus, each atom of Cu would swell the crystal by 3.5 Å³, or 17% of a mean atom's volume. The Cu has next to no moment.", "On Sc1 the Cu would change the volume by +3.1 Å³, ends 0.79 Å off the site, and has 3 S at 2.27 Å. On S2 it would change the volume by −5.3 Å³, ends 1.08 Å off the site, and has 4 Sc at 2.80 to 2.93 Å and 4 S at 2.88 to 3.17 Å. On S1 it would change the volume by −3.4 Å³, and has 4 Sc at 2.75 to 2.89 Å.", "No site between the atoms was calculated. Each cell was relaxed again after the Cu had been pushed 0.3 Å off its place, so that no symmetry could hold it. That lowered the cell's energy by 0.12 eV for the lone Cu on Sc1, and the results above are for that form. A lower form may still have been missed. Zero-point motion and the entropy of vibrations are left out."]}, "run_times": {"this_property": ["Choice of a supercell: 3 s on 16 vCPUs (AMD EPYC).", "r²SCAN single point, 13 runs: from 15 s (7 atoms, 1,176 k-points) to 4.2 min (56 atoms, 147 k-points) on 16 vCPUs, summing to 14 min.", "r²SCAN relaxation in a fixed cell, 13 runs (56 atoms, 18 k-points): from 18 s (4 steps) to 74 s (6 steps) on 16 vCPUs, summing to 8.4 min.", "Together these used 6.1 vCPU-hours.", "Its runs, timed or not, include those on the perfect crystal, but not any shared ones behind its elements' energies and its competing phases."]}}